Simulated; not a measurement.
{"step": "Ti(CH3)Cl3* → TiCl3* + CH3*", "covered_by": "CH3*, 12 in the cell, or 8.8 a nm²", "face": "γ-TiAl(110)", "about": "Part of a network of reactions for the thermal atomic layer deposition of TiAl on itself. The slab was cut from the crystal at rev-vdW-DF2's lattice (a = 2.808, c = 4.064 Å), and is 8.4 Å thick, with its lowest 57% of atoms held and Al outermost. Its indices are those of the usual four-atom cell, whose a is √2 times that one. In rev-vdW-DF2 it had the lowest surface energy, by only 1 to 3%, of 8 endings of 5 low-index faces that aren't polar, each in its smallest cell, at chemical potentials midway between those of the film's equilibria with its two neighbouring solids. In rev-vdW-DF2's tests of this slab with Cl, CO and an adatom, a finer k-mesh than the energies' moved an energy of adsorption by up to 0.02 eV (1.3%), a wider cell (where the site was the same) by 0.02 eV (1.4%), and more held layers by 0.09 eV (6.0%), where the percentages are of those energies' mean size. The film is taken to be this form of the crystal, though it may grow in another, or be amorphous. The clean slab has no moment in rev-vdW-DF2, but r²SCAN+rVV10 has a magnetic state that is 5 meV an atom lower, which isn't used.", "method": "Plane-wave PAW DFT in our DFT code. rev-vdW-DF2 made the structures and vibrations, from starts that learned potentials proposed, and r²SCAN+rVV10, optB88-vdW and RPBE are single points on those structures. optB88-vdW is close kin to rev-vdW-DF2, so their agreement shows little. RPBE has no dispersion, so it binds large fragments too weakly, to the slab and to each other. A star marks what is adsorbed. Energies are electronic, with no zero-point energy unless they say so. PET-MAD ran with D3 dispersion. The slab is Al48Ti36, with its lowest 48 atoms held, in a cell of 1.37 nm² by 30 Å, with a dipole correction. Its k-mesh is 2×2 shifted for structures and 3×3 for energies, which are extrapolated from a Gaussian smearing of 0.2 eV. Each energy had a search for lower electronic states. rev-vdW-DF2's also tested for a magnet, and the other methods have spin only where it found one. In a bond or a structure the slab's atoms are marked (s) and the layer's (l), and z is from the slab's highest atom under the layer alone. Atoms count as bonded within 1.22 times the sum of their covalent radii plus 0.1 Å, and hollows of different stacking aren't told apart. Wavenumbers are with the slab held still, so by the reduced mass the stretch of a bond to one of its atoms is too low, by up to about half where that atom is much the lighter. The layer is held still too, so the stretch of a heavy atom's bond to one of its light atoms can be several times too low. The layer's copies are spectators, and whatever the equation names is added to them. Every structure has that same count, which stay whole on the slab but are arranged anew, and its energy is taken against the layer alone, as its own search arranged it, which needn't be the lowest way. What is added can squeeze the spectators into the rest of a small cell, which can cost more than on a wide face at this coverage. Only a metal atom that is added, bare or in a complex, may bond to spectators, and not if one of its ligands is their like. Any other bond to one counts as another species, and so as another step. Whether such a layer would form, or last at a process's temperature, isn't tested here. Each reactant and product is at its lowest found, in a cell of its own with the whole layer. But Ti(CH3)Cl3* was sought by landing the free molecule, so a lower form may lie behind a barrier. A path may pass through such a form, and the values still count from the given one.", "the_layer_alone_in_rev-vdW-DF2": {"copies_by_their_bonds": {"C to 1 Al": 10, "C to 1 Al and 2 Ti; H to 1 Ti (×2)": 2}, "it_rebuilds_the_face": "It moves atoms of the slab by up to about 1.5 Å."}, "search": "The learned potential PET-MAD began 18 scans and 40 guesses with the bonds half made, tried tops in 64 further arrangements of the spectators, and refined the lowest. Another search began from a low pose of Ti(CH3)Cl3* that DFT had relaxed.", "known_errors": ["Against 15 barriers of small molecules on Ru, Rh, Ir and NiAl, derived from measurements (three are those of functionals that match molecular beams, one of them RPBE), the mean absolute error was 0.41 eV (46% of the mean size) in rev-vdW-DF2, 0.50 (55%) in r²SCAN+rVV10, 0.35 (39%) in optB88-vdW and 0.16 (18%) in RPBE. On average rev-vdW-DF2 put the 7 from the gas 0.56 eV (77%) too low, the 5 splittings on the surface 0.29 eV (31%) too low and the 3 recombinations 0.28 eV (22%) too high. In rev-vdW-DF2, 29 differences between them of over 0.2 eV (0.87 on average) were 58% off, and 86% had the right sign. So rev-vdW-DF2 missed our pass mark (0.2 eV and 25%, with differences under 50% off and 85% right in sign). RPBE met it. Trends between faces are barely tested. No measured case had a halogen, a precursor or a large ligand, or was on Mo or a silicide.", "In all 26 whole reactions that were checked against tabulated enthalpies (of metal halides, carbonyls and RuO₄), all four methods put the way from the gaseous precursor to the film too far uphill, by a mean 1.6 to 1.9 eV a molecule (47% to 57% of the mean size). Their spread doesn't show this error, and how it's shared among the steps is unknown.", "That check is of clean faces. Among spectators only two values were checked, water's binding among O on Ru and CO's barrier to burning among O on Rh (with 0.44 of a layer, against the measured 0.5), and the mean absolute error was 0.18 eV (20% of the mean size) in rev-vdW-DF2, 0.33 (37%) in r²SCAN+rVV10, 0.18 (21%) in optB88-vdW and 0.27 (30%) in RPBE. These are too few for a pass.", "A lower arrangement may exist. A fragment that is no step's reactant has seldom had such a start.", "Of 161 random states and tops on covered faces, a search twice as long from another seed found one lower by over 0.1 eV for 29 (18%), by 1.12 eV at most, and only a higher one for 25. It found one for 1 of the 2 that had none.", "In 14 random cases with no spin in the narrower cells, VASP's r²SCAN+rVV10 gave the saddles' heights over their two ends within 0.008 eV of this program's on average (1.0% of their mean size), and 0.04 eV at worst."], "outcome": "Its barrier is unknown, which doesn't show that the step is slow. At the top that was found, a spectator had reacted or been pushed off, or an atom of the slab had left its site. That may mean that the layer leaves it no room or reacts with it, or only that the search failed.", "doubts": ["Some of these results are doubtful; see the notes after them."], "notes_on_the_results": {"doubts": ["Ti(CH3)Cl3*, with the layer, moves an atom of the slab by about 1.68 Å, so it doesn't simply lie on the face as that was cut."]}, "run_times": ["a search for a fragment's layers with the learned potential PET-MAD (172 atoms): 9,040 s on 16 vCPUs (AMD EPYC).", "anneals by molecular dynamics, and relaxations with a learned potential, and not DFT (132 atoms): 129 s on one shared H100.", "relaxations with a learned potential, and not DFT (132 atoms): 3 s on one shared H100.", "rev-vdW-DF2 relaxation of a slab in our DFT code, 4 runs (132 atoms): 113 to 417 s each on 16 vCPUs (AMD EPYC).", "rev-vdW-DF2 single point on a slab in our DFT code, with a search for lower electronic states, 3 runs (132 to 140 atoms): 98 to 833 s each on 16 vCPUs (AMD EPYC, Intel Xeon).", "a search for a fragment's poses with the learned potential PET-MAD (92 atoms): 930 s on 16 vCPUs (AMD EPYC).", "a search for a step's saddles with the learned potential PET-MAD, 3 runs (92 to 140 atoms): 1,466 to 2,118 s each on 16 vCPUs (AMD EPYC, Intel Xeon).", "a search for a fragment's poses among spectators with the learned potential PET-MAD (140 atoms): 3,014 s on 16 vCPUs (Intel Xeon).", "rev-vdW-DF2 search for a saddle and its ends in our DFT code, with the learned potential PET-MAD choosing the steps, 2 runs (140 atoms): 546 to 906 s each on 16 vCPUs (Intel Xeon).", "r²SCAN+rVV10 single point on a slab in our DFT code, with a search for lower electronic states, 2 runs (132 to 140 atoms): 297 to 311 s each on 16 vCPUs (AMD EPYC, Intel Xeon).", "optB88-vdW single point on a slab in our DFT code, with a search for lower electronic states, 2 runs (132 to 140 atoms): 72 to 96 s each on 16 vCPUs (AMD EPYC, Intel Xeon).", "RPBE single point on a slab in our DFT code, with a search for lower electronic states, 2 runs (132 to 140 atoms): 54 to 65 s each on 16 vCPUs (AMD EPYC, Intel Xeon).", "rev-vdW-DF2 force constants of an adsorbate by finite differences in our DFT code, 2 runs (140 atoms): 463 to 1,221 s each on 16 vCPUs (Intel Xeon)."]}